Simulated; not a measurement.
{"formula": "Al2W3O12", "space_group": "Pbcn", "property": "the elastic constants, and the bulk, shear and Young's moduli, in HSE06+D3", "method": {"name": "small strains in HSE06, starting from the crystal as relaxed in HSE06+D3", "program": "dft", "run_in": "HSE06+D3", "in_general": "The crystal is relaxed in HSE06, with D3 dispersion if its ground state is in HSE06+D3 or has layers, chains or molecules, and strained slightly along each independent direction, in its magnetic order. Each cell's atoms are relaxed on a coarse k-mesh, and r²SCAN's change of stress on a fine one corrects for that, except in magnetic, correlated or nearly gapless insulators. The moduli are Hill's means at 0 K. The DFT code relaxes the crystal and each strained cell's atoms, and gives the stresses. Our own scripts combine them and fit the constants."}, "caution": "Some of these results are doubtful; see the notes after them.", "structure": {"cell": {"a": 12.472, "b": 9.019, "c": 9.097}, "sites": [["Al", "8d", 0.1203, 0.2503, 0.0358], ["W", "4c", 0, 0.5241, 0.25], ["W", "8d", 0.1451, 0.1009, 0.3793], ["O", "8d", 0.0199, 0.1789, 0.4232], ["O", "8d", 0.0624, 0.3656, 0.8843], ["O", "8d", 0.0978, 0.4096, 0.1682], ["O", "8d", 0.1401, 0.0925, 0.9054], ["O", "8d", 0.1734, 0.1352, 0.1924], ["O", "8d", 0.2433, 0.18, 0.4937]], "relaxed_in": "HSE06+D3", "starting_structure": "a calculated one from the Materials Project"}, "values": {"bulk_modulus_in_HSE06+D3_in_GPa": null, "shear_modulus_in_HSE06+D3_in_GPa": null, "Young's_modulus_in_HSE06+D3_in_GPa": null}, "notes_on_the_results": {"notes": ["There are no elastic constants in HSE06+D3. The strained cells are first relaxed in r²SCAN+rVV10, from HSE06+D3's structure. There a strain of about 1% moves atoms by up to 0.40 Å, too far for the stresses to be taken as linear in it. So in that functional, and at that lattice, the crystal is very soft along that motion, or unstable. Atoms of the site O3 move furthest, one of them roughly along [10−1], under the strain ε₃ = −1%, ε₆ = +1.5% (x along a and y in the plane of a and b)."], "on_the_method": {"caveats": ["D3's coefficients change steeply with this crystal's size, which may have given it a false cell, energy, modulus or magnetic order."]}}, "run_times": {"this_calculation": ["r²SCAN+rVV10 relaxation in a fixed cell for the elastic constants, 7 runs (68 atoms, 24 k-points): from 53 s to 3.9 min (both of those: 5 steps) on 16 vCPUs, summing to 12 min."]}}